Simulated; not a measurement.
{"formula": "AuPSe", "space_group": "Pca2_1", "property": "effective masses", "method": {"name": "r²SCAN+rVV10 without spin–orbit coupling or phonons, as the bare bands' conductivity masses, averaged over each edge's carriers at 300 K", "program": "The DFT code and BoltzTraP2 26.3.1"}, "notes": ["The layers lie in the bc plane.", "A carrier's mass is the harmonic mean over directions.", "The distance to the next band is the least at one k-point, among the states within 0.1 eV of the edge.", "Coordinates of k are in the reciprocal axes of the conventional cell."], "caution": "Some of these results are doubtful; see the notes after them.", "values": {"electron_mass_mₑ": 0.33, "electron_masses_by_direction_mₑ": {"along c": 0.2, "along a": 0.47, "along b": 0.47}, "electron_mass_within_layers_mₑ": 0.28, "electron_density_of_states_mass_mₑ": 0.57, "effective_density_of_conduction_states_at_300_K_per_cm3": 1.1e+19, "conduction_bottom_at": "near k = (0, 0.5, 0.33)", "distance_to_the_next_conduction_band_eV": 0.24, "hole_mass_mₑ": 0.52, "hole_masses_by_direction_mₑ": {"along a": 0.34, "along c": 0.55, "along b": 0.96}, "hole_mass_within_layers_mₑ": 0.7, "hole_density_of_states_mass_mₑ": 1.4, "effective_density_of_valence_states_at_300_K_per_cm3": 4.2e+19, "valence_top_at": "near k = (0, 0, 0.3)", "distance_to_the_next_valence_band_eV": 0.37}, "structure": {"cell": {"a": 7.961, "b": 5.852, "c": 5.685}, "sites": [["Au", "4a", 0.0022, 0.2317, 0], ["P", "4a", 0.0927, 0.1363, 0.3881], ["Se", "4a", 0.0931, 0.6418, 0.0922]], "relaxed_in": "r²SCAN+rVV10", "starting_structure": "a calculated one from the Alexandria database"}, "ground_state": {"method": "r²SCAN+rVV10", "program": "dft", "energy_above_hull_meV_per_atom": 61, "magnetic_order": "none"}, "notes_on_the_results": {"notes": ["The gap of these bands, 0.38 eV, is well under HSE06's with spin–orbit coupling, 0.72, so a light band's mass is probably too light.", "The remaining notes are on the crystal's structure and ground state.", "In r²SCAN+rVV10, a gap as narrow as this crystal's is often half the real one, or less."], "on_the_method": {"known_error": "These bands' gap is far from HSE06's, which our tests don't cover, and a light band's mass can then be off by a factor of two or more."}}, "run_times": {"this_property": ["r²SCAN+rVV10 single point with band energies, 6 runs (12 atoms, 96 k-points): from 13 s (bands at 45 k-points) to 35 s (bands at 320 k-points) on 16 vCPUs (AMD EPYC), summing to 2.2 min.", "r²SCAN+rVV10 single point with band energies (12 atoms, 96 k-points, bands at 1 k-point): 19 s on 4 vCPUs (AMD EPYC).", "BoltzTraP2, band interpolation and Boltzmann transport (12 atoms, 7 bands, 761 irreducible k-points): 17 s on 4 vCPUs (AMD EPYC).", "Together these used 37 vCPU-minutes."]}}